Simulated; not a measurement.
{"formula": "Sr3Zn7Ga4", "space_group": "C2/m", "property": "electric field gradients and quadrupole couplings", "method": {"name": "r²SCAN", "program": "dft", "known_error": "In our tests on 74 crystals, 83 quadrupole couplings of various elements lay typically 10% from the measured ones, and within 25% four times in five, though small ones can be far off."}, "notes": ["The gradients are for atoms at rest. Vzz is the tensor's principal value of largest size. A coupling is the size of eQVzz/h, for the isotope's tabulated quadrupole moment Q (Stone, IAEA, INDC(NDS)-0833, 2021). A site's number counts its element's sites in the structure's order."], "caution": "Some of these results are doubtful; see the notes after them.", "values": {"sites": {"Sr1": {"Vzz_1e21_V_per_m2": 3.61, "asymmetry": 0.17, "isotope": "87Sr", "quadrupole_coupling_size_MHz": 26.6, "highest_NQR_line_MHz": 4.42}, "Sr2": {"Vzz_1e21_V_per_m2": -2.56, "asymmetry": 0.41, "isotope": "87Sr", "quadrupole_coupling_size_MHz": 18.9, "highest_NQR_line_MHz": 3.11}, "Zn1": {"Vzz_1e21_V_per_m2": 1.52, "asymmetry": 0.91, "isotope": "67Zn", "quadrupole_coupling_size_MHz": 4.47, "highest_NQR_line_MHz": 1.2}, "Zn2": {"Vzz_1e21_V_per_m2": 3.2, "asymmetry": 0.01, "isotope": "67Zn", "quadrupole_coupling_size_MHz": 9.45, "highest_NQR_line_MHz": 2.83}, "Zn3": {"Vzz_1e21_V_per_m2": 2.72, "asymmetry": 0.09, "isotope": "67Zn", "quadrupole_coupling_size_MHz": 8.02, "highest_NQR_line_MHz": 2.4}, "Zn4": {"Vzz_1e21_V_per_m2": -2.38, "asymmetry": 0.95, "isotope": "67Zn", "quadrupole_coupling_size_MHz": 7.02, "highest_NQR_line_MHz": 1.87}, "Ga1": {"Vzz_1e21_V_per_m2": 6.07, "asymmetry": 0.47, "Vzz_axis": "at 75° to its shortest bond (to Zn)", "isotope": "69Ga", "quadrupole_coupling_size_MHz": 25.1, "highest_NQR_line_MHz": 13.0}, "Ga2": {"Vzz_1e21_V_per_m2": 4.78, "asymmetry": 0.53, "Vzz_axis": "at 73° to its shortest bond (to Zn)", "isotope": "69Ga", "quadrupole_coupling_size_MHz": 19.8, "highest_NQR_line_MHz": 10.3}}}, "structure": {"cell": {"a": 16.28, "b": 4.389, "c": 9.842, "beta": 126.91}, "sites": [["Sr", "2a", 0, 0, 0], ["Sr", "4i", 0.3007, 0, 0.3009], ["Zn", "2c", 0, 0, 0.5], ["Zn", "4i", 0.1355, 0, 0.8601], ["Zn", "4i", 0.3368, 0, 0.6906], ["Zn", "4i", 0.4984, 0, 0.296], ["Ga", "4i", 0.1313, 0, 0.4127], ["Ga", "4i", 0.3362, 0, 0.9773]], "relaxed_in": "r²SCAN", "starting_structure": "a calculated one from the Alexandria database"}, "ground_state": {"method": "r²SCAN", "program": "dft", "energy_above_hull_meV_per_atom": 88, "magnetic_order": "none"}, "notes_on_the_results": {"notes": ["By Löwdin's projections, Ga1's p orbital along the axis of Vzz holds 0.91 electrons, and the two across it 1.04 each on average; Ga2's p orbital along the axis of Vzz holds 0.89 electrons, and the two across it 1.01 each on average. These counts move charge from anions to cations, so they compare only between sites with like neighbours, and to about 0.03 electron. In our tests an imbalance of under 0.2 electron followed the gradient poorly.", "At Sr1, Sr2, Zn1, Zn2, Zn3 and Zn4, a coarser mesh of k-points may change the gradient by up to a quarter, or by 0.04 × 10²¹ V/m² where it is small.", "Where the asymmetry is near 1, Vzz's sign and axis say little."]}, "run_times": {"this_property": ["r²SCAN single point with electric field gradients, 2 runs (14 atoms): 18 s (324 k-points) and 32 s (675 k-points) on 16 vCPUs (AMD EPYC).", "r²SCAN single point (14 atoms, 324 k-points): 25 s on 16 vCPUs (AMD EPYC).", "Together these used 20 vCPU-minutes."]}}